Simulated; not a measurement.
{"formula": "Co5(TeO3)4Br2", "space_group": "C2/c", "property": "refractive index and optical absorption", "method": {"name": "r²SCAN+U+rVV10 by independent particles, moved to HSE06's gap, without excitons, local fields, phonons or spin–orbit coupling", "program": "dft", "known_error": "We have no test on magnets, and in our tests on 54 other crystals with direct gaps over 1.2 eV, it missed the refractive index measured below the gap by 3% on average."}, "notes": ["In a magnet one shift for all transitions is crude, and those within an ion's own shell, which colour many such crystals, are missing. Local fields would lower the index and the absorption most for light polarised perpendicular to its layers. In our tests on four layered semiconductors, that index less the one within the layers was 0.2 to 0.6 too high, so a large birefringence may be half the real one, and a small one many times too small or of the wrong sign. If p, d or f levels of Te form a band edge, spin–orbit coupling mixes them, which can brighten a weak or forbidden transition, though not one that parity forbids, and can shrink the spread between polarisations.", "The onsets share the error of HSE06's gap. In our tests on 44 magnetic insulators of 3d metals, HSE06 missed the measured gap, mostly an edge of absorption, by 0.7 eV on average, and was usually too wide.", "The remaining notes are on the crystal's structure and ground state.", "In our tests on oxides, the gap in r²SCAN with a U missed measured ones by 0.5 eV on average, and was about as often too wide as too narrow.", "r²SCAN+U+rVV10 can choose the wrong magnetic order, or give one to a crystal that really has none."], "caution": "The crystal's structure or ground state is in some doubt; see the notes after the results.", "structure": {"cell": {"a": 20.075, "b": 5.258, "c": 16.299, "beta": 124.04}, "sites": [["Co", "4e", 0, 0.2365, 0.25], ["Co", "8f", 0.0082, 0.2201, 0.618], ["Co", "8f", 0.0872, 0.2196, 0.4721], ["Te", "8f", 0.1249, 0.3118, 0.1395], ["Te", "8f", 0.1451, 0.2889, 0.8767], ["Br", "8f", 0.2407, 0.3168, 0.6019], ["O", "8f", 0.0413, 0.1638, 0.1456], ["O", "8f", 0.0634, 0.4951, 0.3673], ["O", "8f", 0.0698, 0.3919, 0.5686], ["O", "8f", 0.0773, 0.0097, 0.8554], ["O", "8f", 0.0938, 0.1388, 0.021], ["O", "8f", 0.1132, 0.34, 0.7477]], "relaxed_in": "r²SCAN+U+rVV10 (U = 2.3 eV on Co)", "starting_structure": "a calculated one from the Materials Project"}, "values": {"refractive_index_at_long_wavelengths": 2.08, "electronic_permittivity": 4.34, "refractive_index_at_589_nm": 2.15, "refractive_index_at_589_nm_by_polarisation": {"at 59° from a": 2.07, "at 25° from c": 2.19, "along b": 2.2}, "birefringence_at_long_wavelengths": 0.106, "birefringence_at_589_nm": 0.127, "abbe_number": 21, "onset_of_direct_absorption_at_1_per_μm_eV": 4.05, "onset_above_band_gap_eV": 0.11, "onset_of_direct_absorption_at_10_per_μm_eV": 4.44, "direct_absorption_at_589_nm_per_μm": 0, "efficiency_of_an_ideal_solar_cell_0.5_μm_thick_by_direct_absorption_percent": 0.0}, "ground_state": {"method": "r²SCAN+U+rVV10", "program": "dft", "energy_above_hull_meV_per_atom": 0, "magnetic_order": "antiferromagnetic", "kind_of_order_is_decided_in_this_method": false}, "notes_on_the_results": {"notes": ["Every transition is moved up by 0.83 eV, which makes the least direct gap 3.94 eV, as in HSE06. That is also its band gap.", "The transition across r²SCAN+U+rVV10's least direct gap, at Γ, is weak: its Kane energy 2|p|²/m is 0.03 eV, as a mean over polarisations. The first transition at that point whose mean Kane energy is 1 eV or more lies 1.30 eV higher.", "Some polarisation reaches 1 per μm at 4.02 eV, and at 4.16 eV all of them do, a spread of 0.15 eV. The first polarisation lies along b and the last at 50° from a, 90° apart.", "Up to 11 eV, the mean ε₂, smoothed by 0.1 eV, has a peak of 5.5 at 6.1 eV.", "The remaining notes are on the crystal's structure and ground state.", "The magnetic order is undecided, since the lowest states are too close to rank with confidence.", "The gap depends on the order: in r²SCAN+U+rVV10 and on the same k-points, another state, with a net moment of 3.0 μB per formula unit, has a gap that is 0.08 eV narrower."]}, "run_times": {"this_property": ["HSE06 single point with band energies (46 atoms, 10 k-points, bands at 6 k-points, spin-polarised): 3.3 min on 32 vCPUs (AMD EPYC).", "r²SCAN+U+rVV10 single point with independent-particle optics (46 atoms, 81 k-points, 432 bands, k·p interpolation between the k-points, spin-polarised): 5.1 min on 16 vCPUs (AMD EPYC).", "r²SCAN+U+rVV10 single point with independent-particle optics (46 atoms, 81 k-points, 1 k-point for the optics, 125 empty bands, spin-polarised): 16 min on 16 vCPUs (AMD EPYC).", "Together these used 7.5 vCPU-hours."]}}